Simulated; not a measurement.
{"title": "The residual resistivity of Al3Sc (L12) with vacancies on sites of Sc, 5.8 for each 100 of all its sites, which is 23% of its Sc sites", "composition, at.%": {"Sc": 20.4, "Al": 79.6}, "the perfect crystal": "Al3Sc (L12), Pm-3m (221)", "series": ["The residual resistivity of Al3Sc (L12) with vacancies on sites of Sc", "The residual resistivity of Al3Sc (L12) with defects, about 6 for each 100 of all the crystal's sites", "The residual resistivity of aluminides with vacancies on sites of the other element, about 6 for each 100 of all the crystal's sites"], "method": "The Kubo–Greenwood formula, summed by our own script on the levels and velocities of plane-wave PAW DFT in VASP 6.6.1, in r²SCAN, PBEsol and LDA, all on structures that PBEsol relaxed at 400 eV on 2×2×2 k-points. Each method has one self-consistent run on each cell, on 8 other inequivalent k-points, at 400 eV, with a Gaussian smearing of 0.1 eV and the PBE PAW datasets Al and Sc_sv. The runs have no spin, and no moments were tried. A periodic cell conducts perfectly by itself, so each one's conductivity, as a mean over directions, was summed with an added scattering rate η of 0.1 to 0.5 eV (a Lorentzian's half width), and fitted to 1/(ρ + aη) + cη. The result is the cells' mean ρ, and the extrapolation is our own. The atoms are at rest, so it leaves out phonons, as well as grain boundaries, surfaces, spin–orbit coupling and localisation beyond the cell.", "structures found by": "Three supercells of different shapes each had 52 Sc and 156 Al sites. In each, 12 random Sc atoms were taken out. Each cell was shaken and relaxed on the learned potential PET-MAD, and PBEsol then relaxed its atoms and its cell. The disorder is frozen in, and wasn't annealed. We didn't calculate whether the crystal would hold so much, or would hold it in this form, so a real film may instead have other defects, clusters or a second phase.", "our tests": "We compared about 680 of our results with about 3 defects for each 100 sites, in PBEsol, with the dilute limit by another method and program, which they needn't match exactly. In hosts with ample carriers, about 530 defects with no spin gave a median of 0.99 times that limit, with four fifths between 0.78 and 1.22 times, and all between 0.3 and 2.5. Another 70 weak scatterers, whose limit is under 5 µΩ·cm, gave 0.8 to 2.3 times, and 34 that were run with spin 0.2 to 1.9. In semimetals and other hosts with few carriers, 46 gave 0.1 to 3.3 times. That leaves out the cases that we call unresolved and ten whose guests lay in another place, and no larger amount was compared. The functionals share these errors, so their spread is no bound on them.", "lab check": "This method narrowly passed its lab check on crystals. r²SCAN (or PBEsol, for three with moments) was off by a factor of 1.32 on average, where our limit for passing is 1.35, against the measured residual resistivities of 21 crystals with 2 to 26% of vacancies or solutes. It gave 0.6 to 1.3 times the measured value, but 3.5 times for one nitride whose perfect crystal is unstable. It put in the right order all ten pairs that differ only in amount, and whose measured values differ by over 20%. None had interstitials or exchanged atoms, and none was of NiAl, TiN, Ru, Mo, Rh or Ir.", "results": {"r²SCAN": {"the residual resistivity, in µΩ·cm": 57.2, "the same from each cell alone, µΩ·cm": [50.3, 64.8, 56.7], "the same from η of 0.2 to 0.6 eV, µΩ·cm": 62.4, "the same for the perfect crystal, which should give zero, µΩ·cm": 0.2, "states at the Fermi level, per eV and atom": 0.3, "the perfect crystal's states there": 0.29}, "PBEsol": {"the residual resistivity, in µΩ·cm": 58.8, "the same from each cell alone, µΩ·cm": [52.3, 65.2, 59.0], "the same from η of 0.2 to 0.6 eV, µΩ·cm": 64.3, "the same for the perfect crystal, which should give zero, µΩ·cm": 0.3, "states at the Fermi level, per eV and atom": 0.32, "the perfect crystal's states there": 0.31}, "LDA": {"the residual resistivity, in µΩ·cm": 60.0, "the same from each cell alone, µΩ·cm": [53.7, 66.6, 59.7], "the same from η of 0.2 to 0.6 eV, µΩ·cm": 65.5, "the same for the perfect crystal, which should give zero, µΩ·cm": 0.3, "states at the Fermi level, per eV and atom": 0.32, "the perfect crystal's states there": 0.31}}, "the methods' range, as % of their mean": 5, "the resistivity over the number of defects for each 100 of all the sites, µΩ·cm": {"r²SCAN": 9.9, "PBEsol": 10, "LDA": 10}, "each element's rough share of the states at the Fermi level within the atoms' spheres, in r²SCAN, %": {"Sc": 64, "Al": 36}, "the relaxed cells, in PBEsol": {"density, g/cm³": 2.9, "the perfect crystal's density, g/cm³": 3.09, "swelling over the perfect crystal with as many sites, % by volume (unsure by 0.5 points or more)": -2.4, "the largest principal strain of any cell against the perfect crystal, at equal volumes, % (unsure by up to 2 points)": 0.1, "rms move of the atoms from their sites, Å": 0.07, "shortest and typical distance from an atom of the first element to the nearest of the second, Å": {"Sc–Sc": [3.96, 4.01], "Sc–Al": [2.81, 2.84], "Al–Al": [2.71, 2.79]}}, "the first cell": {"vectors, Å": [[0.006, 8.085, -12.121], [-0.009, 12.142, 8.091], [16.192, -0.005, -0.011]], "atoms, Å": [["Al", 0.03, 10.15, -10.05], ["Al", 2.09, 8.09, -10.14], ["Al", 2.1, 1.99, 0.01], ["Al", 0.03, 6.08, -2.01], ["Al", 2.11, 4.05, -2.05], ["Al", 2.08, 6.03, -4.02], ["Al", 0.02, 6.05, 2.08], ["Al", 1.98, 4.06, 2.09], ["Al", 2.11, 6.15, 0.04], ["Al", 0.01, 10.18, -6.1], ["Al", 2.04, 8.11, -6.04], ["Al", 2.01, 10.15, -8.09], ["Al", 16.19, 10.2, -1.93], ["Al", 2.09, 8.11, -1.96], ["Al", 2.08, 10.2, -4.02], ["Al", 0.0, 10.19, 1.93], ["Al", 2.09, 8.11, 2.03], ["Al", 2.06, 10.11, 0.03], ["Al", 0.02, 10.12, 6.06], ["Al", 2.08, 16.16, -6.1], ["Al", 2.11, 10.05, 4.01], ["Al", 0.02, 14.11, -6.12], ["Al", 2.03, 12.14, -6.1], ["Al", 2.06, 6.1, 4.01], ["Al", 16.17, 14.06, -1.94], ["Al", 2.03, 12.13, -1.98], ["Al", 2.07, 14.08, -4.04], ["Al", 0.0, 14.08, 1.97], ["Al", 2.0, 12.14, 1.97], ["Al", 1.99, 14.11, 0.03], ["Al", 0.04, 2.01, -2.03], ["Al", 2.12, 12.15, 6.12], ["Al", 2.08, 14.2, 4.05], ["Al", 0.01, 18.2, -2.02], ["Al", 2.03, 16.15, -2.01], ["Al", 2.08, 18.23, -4.03], ["Al", 0.02, 6.06, -6.04], ["Al", 2.07, 4.02, -6.01], ["Al", 2.06, 6.06, -8.07], ["Al", 4.06, 10.07, -10.16], ["Al", 6.03, 8.09, -10.16], ["Al", 6.07, 2.05, -0.04], ["Al", 4.07, 6.07, -2.02], ["Al", 6.12, 4.07, -2.04], ["Al", 6.11, 6.01, -4.01], ["Al", 4.05, 6.18, 2.02], ["Al", 6.11, 4.07, 1.93], ["Al", 6.06, 6.11, -0.01], ["Al", 4.05, 10.17, -6.01], ["Al", 6.14, 8.06, -5.95], ["Al", 6.08, 10.1, -8.09], ["Al", 4.05, 10.11, -2.01], ["Al", 6.08, 8.07, -2.05], ["Al", 6.05, 10.11, -4.04], ["Al", 4.04, 10.03, 2.01], ["Al", 6.0, 8.09, 2.0], ["Al", 5.99, 10.03, 0.01], ["Al", 4.03, 10.1, 6.06], ["Al", 5.99, 16.17, -6.09], ["Al", 5.97, 10.04, 4.03], ["Al", 4.04, 14.15, -6.08], ["Al", 6.02, 12.13, -6.03], ["Al", 5.99, 6.15, 3.99], ["Al", 4.04, 14.09, -2.04], ["Al", 6.02, 12.12, -2.06], ["Al", 6.0, 14.1, -4.04], ["Al", 4.07, 14.24, 2.11], ["Al", 6.05, 12.14, 2.05], ["Al", 6.07, 14.17, 0.03], ["Al", 4.08, 2.07, -2.03], ["Al", 5.98, 12.16, 6.12], ["Al", 6.09, 14.27, 4.09], ["Al", 4.04, 18.24, -2.05], ["Al", 6.05, 16.17, -2.02], ["Al", 6.0, 18.23, -4.04], ["Al", 4.08, 5.99, -5.96], ["Al", 6.12, 4.05, -5.95], ["Al", 6.09, 6.05, -8.05], ["Al", 8.08, 10.14, -10.17], ["Al", 10.09, 8.1, -10.12], ["Al", 10.03, 2.09, -0.07], ["Al", 8.07, 6.03, -2.08], ["Al", 10.01, 4.04, -2.09], ["Al", 10.02, 6.03, -4.03], ["Al", 8.07, 6.05, 1.94], ["Al", 10.04, 4.04, 1.94], ["Al", 10.01, 6.0, -0.05], ["Al", 8.08, 10.07, -6.01], ["Al", 10.03, 8.06, -5.98], ["Al", 10.08, 10.1, -8.09], ["Al", 8.08, 10.07, -2.08], ["Al", 10.03, 8.07, -2.1], ["Al", 10.07, 10.07, -4.03], ["Al", 8.08, 10.11, 2.02], ["Al", 10.11, 8.1, 1.99], ["Al", 10.18, 10.19, 0.0], ["Al", 8.06, 10.12, 6.06], ["Al", 10.13, 16.19, -6.08], ["Al", 10.18, 10.19, 4.02], ["Al", 8.06, 14.16, -6.07], ["Al", 10.09, 12.12, -6.06], ["Al", 10.09, 6.07, 4.01], ["Al", 8.09, 14.13, -2.01], ["Al", 10.15, 12.12, -1.97], ["Al", 10.12, 14.14, -4.03], ["Al", 8.08, 14.21, 2.12], ["Al", 10.16, 12.14, 2.03], ["Al", 10.17, 14.08, 0.05], ["Al", 8.07, 2.12, -2.07], ["Al", 10.14, 12.15, 6.0], ["Al", 10.1, 14.15, 4.04], ["Al", 8.08, 18.21, -2.02], ["Al", 10.13, 16.16, -2.0], ["Al", 10.13, 18.21, -4.06], ["Al", 8.09, 6.03, -5.95], ["Al", 10.05, 4.03, -5.97], ["Al", 10.09, 6.06, -8.06], ["Al", 12.13, 10.13, -10.12], ["Al", 14.19, 8.09, -10.11], ["Al", 14.18, 2.02, -0.02], ["Al", 12.11, 6.05, -2.05], ["Al", 14.17, 4.02, -2.04], ["Al", 14.18, 6.06, -4.04], ["Al", 12.13, 6.04, 2.0], ["Al", 14.22, 4.05, 2.06], ["Al", 14.18, 6.06, -0.01], ["Al", 12.13, 10.1, -6.06], ["Al", 14.18, 8.1, -6.07], ["Al", 14.21, 10.15, -8.09], ["Al", 12.14, 10.18, -1.95], ["Al", 14.16, 8.1, -2.0], ["Al", 14.18, 10.15, -4.03], ["Al", 12.15, 10.23, 1.98], ["Al", 14.17, 8.11, 2.0], ["Al", 14.14, 10.2, 0.0], ["Al", 12.14, 10.17, 6.0], ["Al", 14.17, 16.18, -6.09], ["Al", 14.1, 10.2, 4.01], ["Al", 12.16, 14.16, -6.08], ["Al", 14.22, 12.13, -6.12], ["Al", 14.22, 14.12, -8.1], ["Al", 12.15, 14.08, -1.93], ["Al", 14.15, 12.13, -1.93], ["Al", 14.18, 14.12, -4.04], ["Al", 12.14, 14.03, 2.02], ["Al", 14.15, 12.13, 1.96], ["Al", 14.13, 14.06, 0.02], ["Al", 12.13, 1.96, -2.11], ["Al", 14.13, 12.13, 6.01], ["Al", 14.12, 14.05, 4.01], ["Al", 12.14, 18.19, -2.02], ["Al", 14.16, 16.15, -1.99], ["Al", 14.16, 18.2, -4.05], ["Al", 12.13, 6.06, -6.04], ["Al", 14.17, 16.14, 2.01], ["Al", 14.17, 6.05, -8.08], ["Sc", 0.02, 12.14, 8.07], ["Sc", 0.01, 4.03, -4.02], ["Sc", 0.02, 4.05, 0.0], ["Sc", 0.03, 8.08, -8.05], ["Sc", 16.19, 8.11, -4.03], ["Sc", 0.0, 8.09, -0.01], ["Sc", 16.18, 8.13, 4.04], ["Sc", 0.01, 12.14, -4.04], ["Sc", 0.04, 12.12, 4.05], ["Sc", 16.17, 16.16, -4.04], ["Sc", 0.01, 16.18, 0.0], ["Sc", 4.04, 4.08, 0.02], ["Sc", 4.08, 8.08, -8.07], ["Sc", 4.02, 8.11, -4.05], ["Sc", 4.08, 12.11, -8.1], ["Sc", 4.09, 12.16, 0.03], ["Sc", 4.05, 12.15, 4.05], ["Sc", 4.02, 16.15, -4.01], ["Sc", 4.06, 16.19, 0.03], ["Sc", 8.07, 12.13, 8.05], ["Sc", 8.07, 8.08, -8.06], ["Sc", 8.1, 8.13, -0.02], ["Sc", 8.09, 8.11, 4.05], ["Sc", 8.07, 12.14, -8.11], ["Sc", 8.08, 12.15, -4.04], ["Sc", 8.05, 12.13, 0.03], ["Sc", 8.05, 12.1, 4.04], ["Sc", 8.11, 16.17, -4.03], ["Sc", 8.09, 16.16, -0.02], ["Sc", 12.14, 0.02, 0.0], ["Sc", 12.19, 4.02, -4.07], ["Sc", 12.13, 4.05, -0.04], ["Sc", 12.12, 8.08, -8.09], ["Sc", 12.16, 8.1, -4.03], ["Sc", 12.12, 8.05, -0.02], ["Sc", 12.14, 8.09, 4.0], ["Sc", 12.12, 12.12, -8.08], ["Sc", 12.13, 12.14, -4.06], ["Sc", 12.16, 16.15, -4.04], ["Sc", 12.11, 16.2, 0.03]]}, "run_times": ["relaxations with the learned potential PET-MAD, and not DFT, 4 runs (196 to 208 atoms): 36 to 116 s each on 4 vCPUs (AMD EPYC).", "PBEsol relaxation, in VASP, 4 runs (196 to 208 atoms): 578 to 1,326 s each on 32 vCPUs (AMD EPYC).", "r²SCAN single point with optical matrix elements, in VASP, 6 runs (196 to 208 atoms): 1,471 to 2,769 s each on 32 vCPUs (AMD EPYC, Intel Xeon).", "PBEsol single point with optical matrix elements, in VASP, 6 runs (196 to 208 atoms): 715 to 2,054 s each on 32 vCPUs (AMD EPYC, Intel Xeon).", "LDA single point with optical matrix elements, in VASP, 6 runs (196 to 208 atoms): 1,090 to 1,618 s each on 32 vCPUs (AMD EPYC, Intel Xeon)."]}